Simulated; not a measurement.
{"formula": "Sr2MgIn", "space_group": "Cmcm", "property": "magnetic moments under pressure", "method": {"name": "r²SCAN, from cells of slightly less and more volume with the shape and atoms relaxed, at 0 K", "program": "dft", "known_error": "In our tests of r²SCAN on three strongly magnetic metals, the net moment's fall with pressure was within 12% of the measured one in two of them, but three times too small in YFe₂, and in 29 crystals whose d ln m/d ln V was 1 or more, another meta-GGA found no magnetic order in half, and typically differed by a factor of two in the rest."}, "caution": "The crystal's structure or ground state is in some doubt; see the notes after the results.", "structure": {"cell": {"a": 10.342, "b": 8.603, "c": 6.258}, "sites": [["Sr", "8g", 0.1788, 0.3553, 0.25], ["Mg", "4a", 0, 0, 0], ["In", "4c", 0, 0.7066, 0.25]], "relaxed_in": "r²SCAN", "starting_structure": "a guess, made by putting other elements into another crystal's structure, and relaxing or resizing it with learned potentials"}, "values": {"log_moment_slope_with_log_volume": -0.06, "hydrostatic_bulk_modulus_GPa": 27.1}, "ground_state": {"method": "r²SCAN", "program": "dft", "energy_above_hull_meV_per_atom": 0, "magnetic_order": "ferromagnetic", "kind_of_order_is_decided_in_this_method": false}, "notes_on_the_results": {"notes": ["With 2% less and more volume (steps of 0.02 in ln V), and the shape and atoms relaxed, in the same magnetic order, the pressure changes by +0.56 and −0.52 GPa, which is a bulk modulus of 27.1 GPa. Each 1% of volume changes a by 0.35%, b by 0.26% and c by 0.39%.", "The integral of the spin density's size, which is 0.19 μB per atom, changes by +0.14% when squeezed and by −0.11% when stretched, so d ln m/d ln V is −0.06. The net moment changes by +0.006 and −0.006 μB per formula unit.", "The remaining notes are on the crystal's structure and ground state.", "Learned potentials relaxed some other structures of this formula and put them higher, and DFT didn't calculate them, so one may still be lower.", "DFT often gives a metal weak moments that the real one lacks, so this one's may not be real."]}, "run_times": {"this_property": ["r²SCAN relaxation in a fixed cell, 6 runs (8 atoms, 336 k-points, spin-polarised): from 21 s (1 step) to 35 s (3 steps) on 16 vCPUs (AMD EPYC), summing to 2.7 min."]}}